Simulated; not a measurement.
{"formula": "Ac2CoRhO6", "space_group": "P2_1/c", "property": "electric field gradients and quadrupole couplings", "method": {"name": "r²SCAN+U (U = 2.3 eV on Co)", "program": "dft", "known_error": "In our tests on 74 crystals, none a known magnet or with a U, 83 quadrupole couplings lay typically 10% from the measured ones, but small ones can be far off, and in four salts with nearly degenerate d orbitals Fe's Mössbauer splittings were mostly 1.6 to 3 times too large."}, "notes": ["The gradients are for atoms at rest. Vzz is the tensor's principal value of largest size. A coupling is the size of eQVzz/h, for the isotope's tabulated quadrupole moment Q (Stone, IAEA, INDC(NDS)-0833, 2021). A site's number counts its element's sites in the structure's order.", "We haven't compared a gradient at Ac with measurement, so the known error doesn't cover it.", "The gradients are those of the magnetic state, whose order, uneven filling of the orbitals or slight distortion can give a site a gradient or an asymmetry that the structure's symmetry forbids. Where it makes a site's atoms differ, the largest is given. An NQR line leaves out the hyperfine field of that order, which would split it.", "The values leave out spin–orbit coupling.", "The remaining notes are on the crystal's structure and ground state.", "The magnetic orders were compared without spin–orbit coupling, which is strong on Rh, and can change which is lowest.", "r²SCAN+U can choose the wrong magnetic order, or give one to a crystal that really has none."], "caution": "Some of these results are doubtful; see the notes after them.", "values": {"sites": {"Co": {"Vzz_1e21_V_per_m2": 9.05, "asymmetry": 0.29, "Vzz_axis": "at 52° to its shortest bond (to O)", "isotope": "59Co", "quadrupole_coupling_size_MHz": 91.9, "highest_NQR_line_MHz": 19.5}, "Rh": {"Vzz_1e21_V_per_m2": -14.7, "asymmetry": 0.66}, "Ac": {"Vzz_1e21_V_per_m2": 18.3, "asymmetry": 0.99}, "O1": {"Vzz_1e21_V_per_m2": 8.29, "asymmetry": 0.43, "isotope": "17O", "quadrupole_coupling_size_MHz": 5.13, "highest_NQR_line_MHz": 1.49}, "O2": {"Vzz_1e21_V_per_m2": 8.79, "asymmetry": 0.37, "isotope": "17O", "quadrupole_coupling_size_MHz": 5.44, "highest_NQR_line_MHz": 1.59}, "O3": {"Vzz_1e21_V_per_m2": 9.15, "asymmetry": 0.21, "isotope": "17O", "quadrupole_coupling_size_MHz": 5.67, "highest_NQR_line_MHz": 1.68}}}, "structure": {"cell": {"a": 5.684, "b": 5.703, "c": 9.798, "beta": 125.5}, "sites": [["Co", "2a", 0, 0, 0], ["Rh", "2d", 0.5, 0, 0.5], ["Ac", "4e", 0.2554, 0.0248, 0.7498], ["O", "4e", 0.1949, 0.0112, 0.2542], ["O", "4e", 0.2591, 0.7188, 0.0317], ["O", "4e", 0.3149, 0.2211, 0.0318]], "relaxed_in": "r²SCAN+U (U = 2.3 eV on Co)", "starting_structure": "a calculated one from the Alexandria database"}, "ground_state": {"method": "r²SCAN+U", "program": "dft", "energy_above_hull_meV_per_atom": 0, "magnetic_order": "ferromagnetic"}, "notes_on_the_results": {"notes": ["By Löwdin's projections, Co's d orbitals hold 7.19 electrons, and dxy + dx²−y² − (dxz + dyz)/2 − dz² is +0.35, with z along the axis of Vzz. These counts move charge from anions to cations, so they compare only between sites with like neighbours, and to about 0.03 electron. A positive imbalance makes Vzz more positive, but uneven p orbitals, which aren't counted, often outweigh it.", "At Rh, Ac, O1, O2 and O3, a coarser mesh of k-points may change the gradient by up to a quarter, or by 0.04 × 10²¹ V/m² where it is small.", "Where the asymmetry is near 1, Vzz's sign and axis say little.", "The remaining notes are on the crystal's structure and ground state.", "The electrons with a U may settle in several states, and this is the lowest that a search found in this cell.", "The crystal comes out as a metal with its U, which suits insulators: a U favours moments, and an order of charges or orbitals that would open a gap can be missed."]}, "run_times": {"this_property": ["r²SCAN+U single point with electric field gradients, 2 runs (20 atoms, spin-polarised): 2.6 min (350 k-points) and 3.6 min (756 k-points) on 16 vCPUs (Intel Xeon).", "r²SCAN+U single point (20 atoms, 350 k-points, spin-polarised): 2.0 min on 16 vCPUs (Intel Xeon).", "Together these used 2.2 vCPU-hours."]}}